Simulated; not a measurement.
{"formula": "Ni3Sn", "space_group": "Pm-3m", "property": "pair of antisites", "of": {"defect": "Ni and Sn on each other's sites", "charge": 0}, "method": {"name": "r²SCAN supercell, relaxed in a fixed cell", "program": "dft", "known_error": "It wasn't checked against measurement; in seven tests a larger cell changed it by up to 0.34 eV, and may change it by more where the two atoms aren't neighbours or leave their sites."}, "notes": ["Two nearby atoms of unlike elements, from among Ni and Sn, were exchanged in a supercell of 64 atoms that repeats every 10.4 Å, and all atoms were relaxed in the fixed cell.", "The values leave out spin–orbit coupling."], "structure": {"cell": {"a": 3.688}, "sites": [["Ni", "3c", 0, 0.5, 0.5], ["Sn", "1a", 0, 0, 0]], "relaxed_in": "r²SCAN", "starting_structure": "a measured one from the Crystallography Open Database"}, "values": {"energy_to_exchange_two_nearby_atoms_eV": 1.97}, "ground_state": {"method": "r²SCAN", "program": "dft", "energy_above_hull_meV_per_atom": 6, "magnetic_order": "none"}, "notes_on_the_results": {"notes": ["The pair is Ni–Sn (2.61 Å), whose exchange takes 1.97 eV.", "The mean distance to the atoms that were nearest to each site goes from 2.61 to 2.67 Å with Sn on Ni's site (9 Ni and 3 Sn, which end at 2.54 to 2.97 Å) and from 2.61 to 2.55 Å with Ni on Sn's site (1 Sn and 11 Ni, which end at 2.39 to 2.63 Å).", "The exchanged atoms' moments: Ni +0.8 μB, against +0.0 on its own site. Each is counted in a sphere whose size follows the atom's shortest bond, so part of a change can come from that. It has a moment of 2.71 μB.", "A learned potential (PET-OMat) gave DFT its first guess, and found no other low minimum by pushing the atoms around this pair, leaving aside any in which it goes back."]}, "run_times": {"this_property": ["The learned potential PET-OMat, relaxations of a supercell with an antisite pair (64 atoms, 1 defect position): 28 s on 16 vCPUs (AMD EPYC).", "r²SCAN relaxation in a fixed cell, 3 runs (64 atoms, 3×3×3 k-mesh): from 69 s (4 steps) to 2.7 min (spin-polarised, 3 steps) on 16 vCPUs (AMD EPYC), summing to 5.1 min.", "r²SCAN single point, 2 runs (64 atoms, spin-polarised): 2.8 min (3×3×3 k-mesh) and 9.7 min (6×6×6 k-mesh) on 16 vCPUs (AMD EPYC).", "r²SCAN single point, 2 runs (4 atoms): 4 s (432 k-points) and 6 s (3,456 k-points) on 4 vCPUs (AMD EPYC).", "Together these used 4.8 vCPU-hours.", "Its runs, timed or not, include those on the perfect crystal."]}}